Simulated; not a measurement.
{"property": "core-level binding energies and their shifts (XPS)", "surface": "aminated monoclinic HfO₂(001), with 3.8 bridging NH₂ and 3.8 bridging OH per nm²", "species": "PH3 (phosphine), adsorbed whole. Its P is bonded to 1 Hf of the surface.", "structure_from": "r²SCAN+rVV10 in our DFT code relaxed it, after a search with a learned potential. It's the lowest structure found in which the adsorbate stays whole, and its reactions, which may lead lower, weren't searched for. In that functional it lies at -0.51 eV from the clean slab and the free adsorbate.", "series": ["Core levels after adsorption of the hydrides of Si, P, S and Cl on aminated monoclinic HfO₂(001), with 3.8 bridging NH₂ and 3.8 bridging OH per nm², changing the element", "Core levels after adsorption of the hydrides of group 15 on aminated monoclinic HfO₂(001), with 3.8 bridging NH₂ and 3.8 bridging OH per nm², changing the element", "Core levels after adsorption of PH3 on monoclinic HfO₂(001), changing how the surface is ended"], "slab": "The slab was cut from the bulk crystal, with 4 trilayers, of which the lowest is held. NH₃ was split on it, at places that were sought with the learned potential PET-MAD and ranked in r²SCAN+rVV10. Its back has the same ending, which is held too. Here its cell has 27 H, 8 N, 64 O, 32 Hf and P in all, on 1.06 nm², which makes 0.95 of the added species per nm². The clean face is metastable, as a rearranged form of a slab of 128 atoms lies about 0.5 eV lower in r²SCAN+rVV10.", "definition": "A binding energy is the energy that takes one electron out of that atom's core shell, with the other electrons relaxed and the nuclei held, as in the main line of an X-ray photoelectron spectrum (XPS). It counts from the clean face's vacuum level, with the substrate's own lines held where they are on the clean face, as spectra are aligned in practice. A measured spectrum counts from the sample's Fermi level, and so lies several eV lower, so it's the distances between the lines here, the substrate's included, that compare with one. A shift is this line less the other, so that a positive one is a higher binding energy. Its initial-state part is the change in the depth of the shell's Kohn–Sham level without a hole, and its final-state part is the rest, which is negative where the hole is better screened. Satellites, multiplets and vibrations are left out.", "method": "Plane-wave PAW DFT in VASP 6.6.1, in r²SCAN, HSE06 and PBEsol, all on that one structure, with a cutoff of 450 eV, real-space projectors, Gaussian smearing of 0.05 eV, the Γ point, and the Coulomb kernel cut off across the vacuum. The PAW files are H, N_GW, O, Hf_sv_GW and P_GW. Each energy is the difference of two self-consistent total energies, with and without the hole (ΔSCF). The hole is spherical and has no spin, and the rest of the core is frozen. The runs have no spin. The electron leaves the slab. Our own classical correction turns the thin slab, with a hole in every cell, into a thick solid with one hole. It treats the hole as a charge in a layered dielectric (after Komsa and Pasquarello, Phys. Rev. Lett. 110, 095505, 2013), whose permittivity is the slab's own answer to a field in r²SCAN. With a hole the bands' fillings are held, with few or no empty bands, so VASP's warnings of too few bands and of their order are expected. The energy is minimised until a step gains under 3 meV, or for at most 16 steps (twice, if those still gain over 30), in PBEsol from the ground state's orbitals, and then in each other functional from the last one's. That aims at the state which grows out of the ground state, though where the hole pulls an empty level down, electrons can drift into it. Charges are Bader's, from critic2, and count the hole's own. They're only a rough guide to a shift, since a hole makes its atom's basin swell, and the border between two atoms of one element moves easily. So a species' gain of Bader electrons overstates what the hole draws from the slab, most of all where its atom is bonded to the surface. A bond here is a distance within about 0.4 Å of the sum of two covalent radii.", "scale": "The calculation gives only differences, so each functional is made to match one measured line of each element, which no shift depends on: P 2p3/2 at 137.04 eV in PH3 gas (our estimate from the 136.87 eV of Perry et al., 1974, on a later calibration); Hf 4f7/2 at 14.2 eV from the Fermi level in hafnium (as given by the X-Ray Data Booklet), with HSE06 made to match r²SCAN on HfCl4 gas instead; O 1s at 539.9 eV in H2O gas (as given by Ozaki et al., 2016). ", "known_errors": "Our lab check was on OH, water and small molecules on oxides, half of them on TiO₂. r²SCAN missed 14 measured shifts between two lines of one element in one sample by 0.30 eV on average, or 11% of their mean size (HSE06 by 0.31 eV and PBEsol by 0.29 eV), and by 1.1 at most, and had the right sign in 14 of the 14 of 0.2 eV or more. It missed 4 distances between lines of unlike elements by 0.34 eV on average, or 0.16% (HSE06 by 0.26 eV and PBEsol by 0.53 eV), and by 0.5 at most. That met our own marks. It had no case like this one, with such a species on this sort of substrate, so these values' errors may be larger. A transition metal's own line in a compound is less sure: r²SCAN missed 6 measured shifts of Ti, Cr, Fe and Co between gases by 0.45 eV on average, or 18% (HSE06 by 0.30 eV). The scale of Hf is set in a metallic crystal, and carries over to other materials less well. On such scales r²SCAN's binding energies of gases were off from measurements by -0.1 to +0.1 eV for Sn, -1.2 to -0.3 eV for Ti, -1.1 to -0.3 eV for Cr, +0.3 to +0.4 eV for Fe and +0.2 to +0.9 eV for Co (at most 0.3%), and no other element was tested. A distance between such a line and another element's has that error too, and shifts between like compounds should be surer. On the molecules by which we chose the PAW files, r²SCAN's shifts differed on average from those of all-electron PySCF, whose whole core relaxes, by 0.25 eV for P (7%; 6 molecules; 0.10 eV in the final-state part alone), 0.04 eV for Hf (2%; 3 molecules; 0.25 eV in the final-state part alone) and 0.03 eV for O (2%; 8 molecules; 0.05 eV in the final-state part alone). In tests on a few insulators and semiconductors, a line moved by 0.03 eV on average and 0.16 at most with the holes twice as far apart, at the same coverage (21 holes, in PBEsol); by 0.03 eV on average and 0.10 at most with a thicker slab (9 holes, in PBEsol); by 0.01 eV on average and 0.08 at most with a finer k-mesh (15 holes, in PBEsol); by 0.03 eV on average and 0.13 at most with a cutoff of 600 eV and exact projectors (9 holes, in r²SCAN). Between our thin slabs of one compound, the distance of the substrate's own lines from each other varies by up to about 0.4 eV (0.7 in SrTiO₃). No shift of a surface species from a free molecule was checked against measurements, and such a one also has the error of the face's vacuum level. The lines are for this coverage, and include the field of the species in the other cells. In three PBEsol tests outside metals, a quarter of the coverage moved a line by 0.14 to 0.37 eV, or 14 to 27% of the species' change to the vacuum level. A line also depends on its structure: bonds 0.02 Å shorter moved one molecule's Hf 4f by 0.22 eV.", "substrate": {"about": "Its own lines are of a hole on one atom near the clean slab's middle, which is only 5 Å under its outermost atoms, moved by their initial-state shifts to the mean of that element's atoms there.", "binding_energy_eV": {"Hf 4f7/2": {"r²SCAN": 20.8, "HSE06": 20.77, "PBEsol": 20.41}, "O 1s": {"r²SCAN": 534.71, "HSE06": 534.7, "PBEsol": 534.81}}, "standard_deviation_of_those_atoms'_levels_in_r²SCAN_eV": {"Hf": 0.02, "O": 0.16}, "electronic_permittivity_in_the_slab's_middle_in_r²SCAN": 4.3, "change_of_the_vacuum_level_from_the_clean_face's_in_r²SCAN_eV": -0.37}, "lines": [{"line": "P 2p3/2", "atom": "P1", "which_is": "P in PH3, bonded to 3 H, and to Hf of the surface", "atoms_like_it_with_itself": 1, "bond_lengths_ang": {"H": [1.41, 1.41, 1.42], "surface Hf": [2.98]}, "height_over_the_clean_face's_outermost_heavy_atom_ang": 1.4, "binding_energy_eV": {"r²SCAN": 136.1, "HSE06": 136.17, "PBEsol": 136.0}, "shifts": [{"from": "free PH3's P bonded to 3 H", "eV": {"r²SCAN": -0.94, "HSE06": -0.87, "PBEsol": -1.04}, "initial-state_part_in_r²SCAN_eV": 0.7, "final-state_part_in_r²SCAN_eV": -1.64}], "in_r²SCAN": {"bader_charge_without_and_with_the_hole_e": [1.45, 0.39], "species'_gain_of_bader_electrons_with_the_hole": 0.21, "correction_for_the_hole's_images_already_included_eV": 3.45}}, {"line": "Hf 4f7/2", "atom": "Hf2", "which_is": "surface Hf bonded to 5 O and N, and to P of the species", "atoms_like_it_with_itself": 1, "bond_lengths_ang": {"O": [2.0, 2.06, 2.08, 2.16, 2.23], "N": [2.21], "species P": [2.98]}, "height_over_the_clean_face's_outermost_heavy_atom_ang": -1.3, "binding_energy_eV": {"r²SCAN": 20.57, "HSE06": 20.54, "PBEsol": 20.2}, "shifts": [{"from": "the substrate's own line", "eV": {"r²SCAN": -0.23, "HSE06": -0.23, "PBEsol": -0.21}, "initial-state_part_in_r²SCAN_eV": -0.32, "final-state_part_in_r²SCAN_eV": 0.09}], "in_r²SCAN": {"bader_charge_without_and_with_the_hole_e": [2.57, 2.68], "correction_for_the_hole's_images_already_included_eV": 3.03}}], "agreement_of_the_functionals": {"shifts_whose_sign_they_agree_on": 2, "shifts_whose_sign_they_disagree_on": 0, "their_mean_span": "0.10 eV, or 17% of the shifts' mean size"}, "clean_face's_top_atoms'_binding_energies_in_r²SCAN_eV": ["Hf bonded to 5 O and N, 1.3 Å deep: 20.60", "Hf bonded to 6 O and N, 1.6 Å deep: 20.81"], "structure": {"about": "In Å, with z along the outward normal. The atoms with lines are numbered, and the rest of the species and the slab's nearest atoms follow.", "cell_ang": [[10.179, 0.0, 0.0], [0.0, 10.368, 0.0], [0.0, 0.0, 24.0]], "atoms": ["P1 0.00 0.00 0.00", "Hf2 -1.00 -0.76 -2.70", "H 0.60 1.21 0.43", "H -1.01 -0.03 0.99", "H 0.91 -0.86 0.66", "O -2.54 0.21 -1.87", "O 0.20 0.82 -3.26", "O -1.55 -2.24 -4.06", "O 0.88 -1.78 -2.41", "N -1.78 -2.37 -1.40", "O -2.04 0.28 -4.37", "H -1.07 2.12 -1.19", "H 1.49 -1.06 -2.09", "H 2.78 -2.10 -0.64", "H -3.62 -1.01 -2.04", "H -2.34 -2.10 -0.60", "H -1.14 -3.09 -1.09", "H 2.81 3.12 -0.64", "O 2.63 0.20 -1.86", "Hf -3.09 1.75 -3.03", "Hf -3.07 -3.43 -3.02", "Hf -0.47 1.39 -5.28", "O -4.24 -1.75 -2.32", "N -1.77 2.80 -1.47", "Hf -2.68 -1.24 -5.71", "O 0.86 3.43 -2.30", "N 3.32 -2.39 -1.45", "H -2.27 3.07 -0.63"]}, "run_times": ["the ground state of a slab in VASP, in PBEsol and then r²SCAN and then HSE06, with its answer to a field (132 atoms): 2,073 s on 16 vCPUs (AMD EPYC).", "a core hole of a slab in VASP, in PBEsol and then r²SCAN and then HSE06, 2 runs (132 atoms): 1,343 to 1,441 s each on 16 vCPUs (AMD EPYC)."]}